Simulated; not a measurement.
{"formula": "CuGaS2", "space_group": "I-42d", "property": "relaxed structure and ground state", "method": {"name": "LAK", "program": "VASP 6.6.1", "in_general": "The crystal is relaxed with density functional theory in VASP, a plane-wave PAW code, using LAK, a meta-GGA functional, with spin. DFT starts from a learned potential's guess (PET-MAD or PET-OMat) where that lies near the starting structure, and from the starting structure too where the guess goes far. A few collinear magnetic orders are tried wherever a moment survives, and the relaxation keeps the starting symmetry unless such an order lowers it. All this is at 0 K, for perfectly ordered crystals, without zero-point energy, spin–orbit coupling, a Hubbard U or long-range dispersion forces. VASP gives the energies, forces and stresses, and our own optimiser moves the atoms and the cell, with the stress corrected for the finite cutoff."}, "values": {"volume_Å3_per_atom": 19.49, "density_g_per_cm3": 4.2, "formation_energy_eV_per_atom": -0.781, "band_gap_eV": 1.36, "least_direct_gap_eV": 1.36, "magnetic_order": "none"}, "structure": {"cell": {"a": 5.416, "c": 10.634}, "sites": [["Cu", "4a", 0, 0, 0], ["Ga", "4b", 0, 0, 0.5], ["S", "8d", 0.2551, 0.25, 0.125]], "relaxed_in": "LAK", "starting_structure": "a measured one from the Crystallography Open Database", "before_relaxation": {"space_group": "I-42d", "cell": {"a": 5.347, "c": 10.474}, "sites": [["Cu", "4a", 0, 0, 0], ["Ga", "4b", 0, 0, 0.5], ["S", "8d", 0.2538, 0.25, 0.125]]}}, "measured": ["Measured at an unlisted temperature: a = 5.347 Å and c = 10.474 Å (Abrahams and Bernstein, The Journal of Chemical Physics, 1973; COD 9009886). The relaxed volume is 4.2% larger. In the measured cell, the relaxed fractional coordinates put every atom within 0.01 Å of its measured place."], "notes_on_the_results": {"notes": ["Relaxed CuGaS₂: space group I-42d, 8 atoms in the primitive cell, 19.49 Å³ per atom, 4.20 g/cm³", "Neighbours: Cu has 4 S at 2.35 Å [CuS₄ tetrahedron]. Ga has 4 S at 2.32 Å [GaS₄ tetrahedron]. S has 2 Ga at 2.32 Å and 2 Cu at 2.35 Å. The shortest Cu–Cu distance is 3.79 Å, Cu–Ga 3.79 Å and Ga–Ga 3.79 Å.", "Formation energy: −0.781 eV per atom, from fcc Cu (space group Fm-3m), α-Ga (space group Cmce) and orthorhombic S₈ (space group Fddd).", "Magnetism: no moments survive from a start with parallel spins.", "Band gap (LAK): 1.36 eV, direct, at Γ."]}, "run_times": {"this_calculation": ["VASP, LAK single point, 2 runs (8 atoms): 94 s (32 k-points, spin-polarised, light settings) and 2.1 min (147 k-points) on 4 vCPUs (Intel Xeon).", "The learned potential PET-OMat, finite-difference Hessian to precondition DFT's relaxation (8 atoms): 7 s on 4 vCPUs (AMD EPYC).", "VASP, LAK relaxation (8 atoms, 32 k-points, 3 steps): 3.5 min on 4 vCPUs (Intel Xeon).", "VASP, LAK single point with band energies (8 atoms, 75 k-points, bands at 64 k-points): 5.0 min on 4 vCPUs (Intel Xeon).", "Together these used 49 vCPU-minutes."]}}